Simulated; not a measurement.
{"formula": "Bi2TiO5", "space_group": "Cmcm", "property": "spin–orbit splittings at the band edges", "method": {"name": "r²SCAN with spin–orbit coupling", "program": "dft", "known_error": "In our tests on 11 semiconductors with no atom heavier than tellurium, r²SCAN's split-off energies were typically 5% under the measured ones (in Carrier and Wei, arXiv:cond-mat/0403409), while its gaps are usually too narrow, and its spin splittings have had only one test against measurement (Sakano et al., arXiv:1205.3005)."}, "notes": ["The bands, and so the gap, were made self-consistent with spin–orbit coupling, with no atom moved.", "The crystal has an inversion, which with time reversal keeps every level twofold, so no band's spins are split.", "Coordinates of k are in the reciprocal axes of the conventional cell.", "The remaining notes are on the crystal's structure and ground state.", "With spin–orbit coupling a gap in r²SCAN is usually too narrow, so it needn't be nearer the real one than the gap without."], "structure": {"cell": {"a": 3.958, "b": 12.531, "c": 10.222}, "sites": [["Bi", "8f", 0, 0.1437, 0.0745], ["Ti", "4c", 0, 0.8385, 0.25], ["O", "4c", 0, 0.2961, 0.25], ["O", "8f", 0, 0.0654, 0.6165], ["O", "8f", 0, 0.2749, 0.5816]], "relaxed_in": "r²SCAN", "starting_structure": "a calculated one from the Materials Project"}, "values": {"r²SCAN_gap_without_the_coupling_eV": 2.09, "r²SCAN_gap_with_the_coupling_eV": 1.96, "valence_top_at": "near k = (0.39, 1, 0)", "conduction_bottom_at": "Γ", "valence_spin_splitting_meV": 0, "valence_spin_splitting_coefficient_α_eV_Å": 0, "conduction_spin_splitting_meV": 0, "conduction_spin_splitting_coefficient_α_eV_Å": 0}, "ground_state": {"method": "r²SCAN", "program": "dft", "energy_above_hull_meV_per_atom": 114, "magnetic_order": "none"}, "notes_on_the_results": {"notes": ["Without the coupling, neither edge is a threefold level that lies clear of the other bands, so no split-off energy is given.", "The remaining notes are on the crystal's structure and ground state.", "Another structure of this formula, one from the Materials Project in space group Cmc2_1, lies 101 meV per atom below the crystal.", "Without spin–orbit coupling, a wide gap in r²SCAN of an oxide of Bi is typically within about 10% of the measured edge of absorption."]}, "run_times": {"this_property": ["r²SCAN+SOC single point with band energies (16 atoms, 48 k-points, with a search for the band edges over many further k-points): 15 s on 16 vCPUs (AMD EPYC)."]}}